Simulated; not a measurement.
{"formula": "Pd2RuF8", "space_group": "C2/m", "property": "electric field gradients and quadrupole couplings", "method": {"name": "r²SCAN", "program": "dft", "known_error": "In our tests on 74 crystals, none a known magnet or with a U, 83 quadrupole couplings lay typically 10% from the measured ones, but small ones can be far off, and in four salts with nearly degenerate d orbitals Fe's Mössbauer splittings were mostly 1.6 to 3 times too large."}, "notes": ["The gradients are for atoms at rest. Vzz is the tensor's principal value of largest size. A coupling is the size of eQVzz/h, for the isotope's tabulated quadrupole moment Q (Stone, IAEA, INDC(NDS)-0833, 2021). A site's number counts its element's sites in the structure's order.", "The gradients are those of the magnetic state, whose order, uneven filling of the orbitals or slight distortion can give a site a gradient or an asymmetry that the structure's symmetry forbids. Where it makes a site's atoms differ, the largest is given. An NQR line leaves out the hyperfine field of that order, which would split it.", "The remaining notes are on the crystal's structure and ground state.", "r²SCAN can choose the wrong magnetic order, or give one to a crystal that really has none."], "caution": "Some of these results are doubtful; see the notes after them.", "values": {"sites": {"Pd": {"Vzz_1e21_V_per_m2": null}, "Ru": {"Vzz_1e21_V_per_m2": 17.5, "asymmetry": 0.13, "Vzz_axis": "towards a neighbouring F", "isotope": "101Ru", "quadrupole_coupling_size_MHz": 194, "highest_NQR_line_MHz": 58.1}, "F1": {"Vzz_1e21_V_per_m2": 14.0, "asymmetry": 0.33}, "F2": {"Vzz_1e21_V_per_m2": -12.5, "asymmetry": 0.77}, "F3": {"Vzz_1e21_V_per_m2": 16.4, "asymmetry": 0.07}}}, "structure": {"cell": {"a": 9.386, "b": 7.006, "c": 4.427, "beta": 94.41}, "sites": [["Pd", "4i", 0.3752, 0, 0.7544], ["Ru", "2a", 0, 0, 0], ["F", "4i", 0.1426, 0, 0.7249], ["F", "4i", 0.3957, 0, 0.2553], ["F", "8j", 0.1128, 0.193, 0.227]], "relaxed_in": "r²SCAN", "starting_structure": "a calculated one from the Alexandria database"}, "ground_state": {"method": "r²SCAN", "program": "dft", "energy_above_hull_meV_per_atom": 42, "magnetic_order": "antiferromagnetic"}, "notes_on_the_results": {"notes": ["In 10²¹ V/m², Vzz comes out as −3.44 (asymmetry 0.97) at Pd. That isn't given as a value, since it's what is left of large parts that cancel, on which our codes have disagreed.", "By Löwdin's projections, Ru's d orbitals hold 5.84 electrons, and dxy + dx²−y² − (dxz + dyz)/2 − dz² is +0.63, with z along the axis of Vzz. These counts move charge from anions to cations, so they compare only between sites with like neighbours, and to about 0.03 electron. A positive imbalance makes Vzz more positive, but uneven p orbitals, which aren't counted, often outweigh it.", "Where the asymmetry is near 1, Vzz's sign and axis say little.", "The remaining notes are on the crystal's structure and ground state.", "Without a U, the gap in r²SCAN of a compound with moments on an open d shell can be several times too narrow.", "The ground state leaves out spin–orbit coupling, which is strong on Ru, and can change or remove the moments, and with them the order and any gap."]}, "run_times": {"this_property": ["r²SCAN single point with electric field gradients (22 atoms, 144 k-points, spin-polarised): 40 s on 16 vCPUs (AMD EPYC).", "r²SCAN single point (22 atoms, 144 k-points, spin-polarised): 55 s on 16 vCPUs (AMD EPYC).", "Together these used 25 vCPU-minutes."]}}